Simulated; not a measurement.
{"formula": "NiTa4Te4", "space_group": "Pbam", "property": "relaxed structure and formation energy", "method": {"name": "r²SCAN+rVV10", "program": "dft", "known_error": "On crystals of molecules or chains in our tests, it missed measured formation enthalpies by 0.07 eV per atom and volumes by 3% on average. Its competing phases and elements may have used any of our builds. Put on one zero, their energies agreed within 0.13 meV per atom in nine of ten, but about one magnetic run in fifty ended in another state."}, "notes": ["A learned potential took the relaxation's first steps, and DFT finished it. No distortion of lower symmetry was looked for, except any that an order of spins or orbitals brings, so the crystal may be unstable against one.", "The values with spin–orbit coupling rest on a further run, with no atom moved and the spins started along c. All the others leave it out.", "The hull is built from a list of measured and predicted phases of these elements, in the same method. Most of those were relaxed by a learned potential and then loosely by DFT, which in a few left the potential's cell as it was.", "In our tests the cohesive energies of 22 transition metals missed by 0.4 eV per atom on average, and a compound carries its elements' errors in proportion.", "The states at the Fermi level are averaged over about 0.1 eV.", "A label such as Ta1 counts that element's sites, in the structure's order.", "The formation energy is relative to ferromagnetic fcc Ni, bcc Ta and trigonal Te.", "Our list of phases has no other structure of this formula, so none was compared."], "caution": "Some of these results are doubtful; see the notes after them.", "values": {"formation_energy_eV_per_atom": -0.387, "energy_above_hull_meV_per_atom": 0, "cohesive_energy_eV_per_atom": 5.75, "band_gap_eV": 0.0, "states_at_fermi_level_per_eV_per_atom": 0.74, "unenhanced_sommerfeld_coefficient_mJ_per_K2_per_mol_of_atoms": 1.75, "density_g_per_cm3": 9.28, "volume_Å3_per_atom": 25.7, "magnetic_order": "ferromagnetic", "kind_of_order_is_decided_in_this_method": false, "net_moment_μB_per_formula_unit": 0.41, "formation_energy_with_spin_orbit_eV_per_atom": -0.388, "band_gap_with_spin_orbit_eV": 0.0, "states_at_fermi_level_with_spin_orbit_per_eV_per_atom": 0.75, "dimensions_of_bonding": 1, "is_polar": false, "nearest_neighbours_Å": {"Ni–Ni": 2.36, "Ni–Ta": 2.59, "Ta–Te": 2.84}, "neighbours": {"Ni": "2 Ni at 2.36 Å and 8 Ta (4 at 2.59, 2 at 2.60 and 2 at 2.61 Å)", "Ta1, Ta2, Ta3 and Ta4": "2 Ni at 2.59 to 2.61 Å, 4 Te at 2.84 to 2.90 Å and 6 Ta at 2.94 to 3.30 Å", "Te1, Te3 and Te4": "4 Ta at 2.84 to 2.90 Å", "Te2": "4 Ta (2 at 2.84 and 2 at 2.87 Å)"}, "lowest_mixture_of_other_formulas": [{"formula": "Ta2Te3", "space_group": "C2/m", "share_of_atoms": 0.741, "formation_energy_eV_per_atom": -0.417, "structure_is_from": "the Materials Project"}, {"formula": "Ta2Ni", "space_group": "I4/mcm", "share_of_atoms": 0.2, "formation_energy_eV_per_atom": -0.255, "structure_is_from": "the Materials Project"}, {"formula": "TaNi3", "space_group": "I4/mmm", "share_of_atoms": 0.059, "formation_energy_eV_per_atom": -0.346, "structure_is_from": "the Materials Project"}], "energy_above_that_mixture_meV_per_atom": -7}, "structure": {"cell": {"a": 10.655, "b": 18.368, "c": 4.728}, "sites": [["Ni", "4e", 0, 0, 0.2501], ["Ta", "4g", 0.0621, 0.1204, 0], ["Ta", "4g", 0.2096, 0.9657, 0], ["Ta", "4h", 0.1046, 0.8902, 0.5], ["Ta", "4h", 0.1911, 0.061, 0.5], ["Te", "4g", 0.1703, 0.605, 0], ["Te", "4g", 0.1777, 0.8122, 0], ["Te", "4h", 0.1021, 0.2078, 0.5], ["Te", "4h", 0.1416, 0.4387, 0.5]], "relaxed_in": "r²SCAN+rVV10", "before_relaxation": {"source": "a calculated one from the Materials Project", "space_group": "Pbam", "cell": {"a": 10.781, "b": 18.658, "c": 4.757}, "sites": [["Ni", "4e", 0, 0, 0.2497], ["Ta", "4g", 0.0662, 0.1191, 0], ["Ta", "4g", 0.208, 0.9631, 0], ["Ta", "4h", 0.101, 0.8896, 0.5], ["Ta", "4h", 0.1928, 0.0581, 0.5], ["Te", "4g", 0.1689, 0.6001, 0], ["Te", "4g", 0.1706, 0.8111, 0], ["Te", "4h", 0.1097, 0.2045, 0.5], ["Te", "4h", 0.1444, 0.4351, 0.5]]}}, "notes_on_the_results": {"notes": ["Through its 4 Te, each Ta shares edges with 4 Ta, and corners with 4 Ta (Ta–Te–Ta 69 to 111°). That count leaves out Ni.", "The strongest bonds, judged by their lengths, form chains, and the shortest contact between those is Te–Te at 3.76 Å.", "The relaxed crystal is itself among the listed phases, one from the Materials Project, and the Materials Project or the COD lists a sample in its space group.", "The magnetic order is undecided, since the lowest states are too close to rank with confidence. DFT often gives a metal weak moments that the real one lacks, so this one's may not be real."]}, "run_times": {"relaxation_and_ground_state": ["The learned potential PET-OMat, first guess at the structure, which DFT may not use (36 atoms): 8 s on 4 vCPUs (AMD EPYC).", "r²SCAN+rVV10 single point, 20 runs: from 18 s (36 atoms, 42 k-points, light settings) to 11 min (72 atoms, 20 k-points, spin-polarised, light settings) on 16 vCPUs (AMD EPYC), summing to 53 min.", "r²SCAN+rVV10 relaxation, 8 runs: from 67 s (36 atoms, 96 k-points, 4 steps) to 14 min (72 atoms, 56 k-points, spin-polarised, 4 steps) on 16 vCPUs (AMD EPYC), summing to 39 min.", "r²SCAN+rVV10 single point with band energies (36 atoms, 112 k-points, bands at 84 k-points, spin-polarised): 8.5 min on 16 vCPUs (Intel Xeon).", "r²SCAN+rVV10 single point with density of states (36 atoms, 24 k-points, 192-point k-mesh for the density of states, spin-polarised): 91 s on 16 vCPUs (AMD EPYC).", "r²SCAN+rVV10+SOC single point with density of states (36 atoms, 24 k-points, 192-point k-mesh for the density of states): 8.2 min on 16 vCPUs (AMD EPYC).", "Together these used 29 vCPU-hours."]}}